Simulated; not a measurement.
{"material": "RuB₂ on diamond(110)", "family": "contacts to diamond", "design": {"semiconductor": "diamond", "face": "(110)", "contact": "RuB2", "termination": null}, "name": "RuB₂ on diamond(110)", "semiconductor": "diamond", "semiconductor_face": "(110)", "contact": "RuB2", "contact_structure": "relaxed from COD 1510818", "contact_space_group": "Pmmn", "spin": "none, so any magnetic order is left out", "terminating_element": null, "segregated_element": null, "method": "Periodic cells of alternating semiconductor and contact, each with two interfaces and its own orientation of the contact, which takes the strain. The learned potential PET-MAD chose each cell's endings and arrangement. Our DFT code then relaxed all but the semiconductor's middle in r²SCAN (PAW, 480 eV). A barrier joins r²SCAN's Fermi level to the bulk's HSE06 band edges through the electrostatic potential in that middle, with spin–orbit coupling in the valence edge. It and the interface energy are means of the cell's two interfaces. The interface energy is against the bulk semiconductor and the strained contact, whose strain energy is the learned potential's, at the chemical potentials given, which are in the middle of any range that is left free, and against the pure element for any added atoms. That with no reservoir has each cell at the potentials that favour it least, of those that the two crystals allow. A relaxation has settled once its forces are under 0.12 eV/Å and the next step promises under 0.03 eV, or once they are under 0.35 eV/Å and two steps have gained under 0.03 eV.", "check_against_measurements": {"summary": "This method failed its comparison with measurements on such contacts. Against published hole barriers of 38 contacts on bare or terminated diamond, it was 0.62 eV off (root mean square), and 0.31 eV too high on average. The difference between two contacts or terminations was 0.66 eV off, which ties with the 0.67 eV of predicting none. Compounds and interface energies are unchecked. That comparison came before terminated faces were made to keep their order, and a rerun of most of those cases was no better. The calculated gap is 5.30 eV, against a measured 5.47 (as quoted by Baumann and Nemanich, Journal of Applied Physics 83, 2072, 1998). So these values are this method's, and aren't known to be a real contact's.", "properties": {}}, "notes": ["every interface is clean and at 0 K; the search lets the outer 3 to 4 Å of each crystal mix, which for a reactive metal can take up most or all of the contact, as that may be only 11 Å thick", "the search is short and can miss the lowest arrangement, and the barriers have no image lowering or band bending", "the k-mesh is shifted to leave out the zone's centre, so states at a band's very edge aren't sampled; a negative barrier means that the Fermi level lies in the band, and its size is rough", "VASP supplied the band edges' small steps from the k-mesh to the true extrema, and the spin–orbit shift"], "electron_barrier_eV": 4.52, "hole_barrier_eV": 0.78, "hse06_band_gap_eV": 5.3, "interface_energy_J_per_m2": 4.19, "interface_energy_with_no_reservoir_J_per_m2": 4.19, "values_are": "means over the cells", "cells_without_a_result": 0, "barrier_standard_error_eV": 0.1, "barrier_standard_error_is": "from the 0.14 eV by which such a contact's cells usually scatter", "chemical_potentials_against_the_elements_eV": {"C": 0.0, "Ru": -0.47, "B": -0.23}, "cells": [{"contact_face": "(011)", "contact_strains_percent": [1.4, 0.2], "area_angstrom2": 53.8, "formula": "C168B48Ru24", "electron_barrier_eV": 4.56, "hole_barrier_eV": 0.74, "interface_energy_J_per_m2": 4.07, "rough_electron_barriers_at_the_semiconductors_upper_and_lower_faces_from_the_field_in_its_middle_eV": [4.51, 4.61], "k_mesh": [4, 4, 1], "largest_force_eV_per_angstrom": 0.16, "relaxation_settled": true, "thickest_mixed_layer_angstrom": 0.0, "contact_atoms": 72, "contact_atoms_over_3.6_angstrom_from_the_semiconductors": 42, "structure_from_the_learned_potential": {"lattice_angstrom": [[5.035, 3.561, 0.0], [-5.035, 7.121, 0.0], [3.51, -0.355, 30.196]], "species": ["B", "B", "B", "B", "B", "B", "B", "B", "Ru", "Ru", "Ru", "Ru", "Ru", "Ru", "B", "B", "B", "B", "B", "B", "B", "C", "C", "C", "C", "C", "C", "C", "C", "C", "C", "C", "C", "C", "C", "C", "C", "C", "C", "C", "C", "C", "C", "C", "C", "C", "C", "C", "C", "C", "C", "C", "C", "C", "C", "C", "C", "C", "C", "C", "C", "C", "C", "C", "C", "C", "C", "C", "C", "C", "C", "C", "C", "C", "C", "C", "C", "C", "C", "C", "C", "C", "C", "C", "C", "C", "C", "C", "C", "C", "C", "C", "C", "C", "C", "C", "C", "C", "C", "C", "C", "C", "C", "C", "C", "C", "C", "C", "C", "C", "C", "C", "C", "C", "C", "C", "C", "C", "C", "C", "C", "C", "C", "C", "C", "C", "C", "C", "C", "C", "C", "C", "C", "C", "C", "C", "C", "C", "C", "C", "C", "C", "C", "C", "C", "C", "C", "C", "C", "C", "C", "C", "C", "C", "C", "C", "C", "C", "C", "C", "C", "C", "C", "C", "C", "C", "C", "C", "C", "C", "C", "C", "C", "C", "C", "C", "C", "C", "C", "C", "C", "C", "C", "C", "C", "C", "C", "C", "C", "B", "B", "B", "B", "B", "B", "Ru", "Ru", "Ru", "Ru", "Ru", "Ru", "B", "B", "B", "B", "B", "B", "B", "B", "B", "B", "B", "B", "Ru", "Ru", "Ru", "Ru", "Ru", "Ru", "B", "B", "B", "B", "B", "B", "B", "B", "B", "B", "B", "B", "Ru", "Ru", "Ru", "Ru", "Ru", "Ru", "B", "B", "B"], "cartesian_positions_angstrom": [[1.517, 5.635, -12.359], [3.258, 3.284, -12.329], [-0.134, 8.017, -12.322], [-1.832, 8.591, -11.843], [-0.158, 6.236, -11.834], [1.496, 3.824, -11.793], [2.505, 6.588, -11.272], [4.418, 4.048, -11.021], [-1.96, 4.958, -11.04], [-3.535, 7.386, -11.016], [-0.166, 2.672, -10.668], [2.694, 2.896, -10.312], [1.135, 5.252, -10.278], [-0.682, 7.636, -10.254], [1.186, 8.777, -9.76], [-0.164, 9.909, -9.689], [3.503, 4.904, -9.675], [2.795, 6.525, -9.628], [-2.466, 6.406, -9.539], [1.171, 1.698, -9.425], [-0.874, 5.399, -9.399], [1.287, 8.038, -8.223], [-2.466, 3.625, -8.216], [1.25, 4.386, -8.204], [-0.041, 10.651, -8.187], [3.728, 4.39, -8.172], [2.488, 3.532, -8.15], [1.226, 0.871, -8.126], [-2.525, 7.114, -8.115], [-1.197, 4.505, -8.125], [0.008, 3.597, -8.12], [-0.001, 7.216, -8.108], [-1.256, 7.941, -8.088], [1.26, 5.356, -6.965], [2.527, 6.242, -6.964], [3.763, 5.335, -6.953], [-0.007, 2.636, -6.941], [-3.77, 5.347, -6.933], [0.015, 6.231, -6.932], [-0.013, 9.778, -6.929], [2.491, 2.64, -6.925], [-1.276, 8.917, -6.931], [1.239, 1.755, -6.894], [-2.521, 6.225, -6.886], [-1.24, 5.359, -6.875], [3.766, 4.457, -5.674], [1.266, 4.462, -5.677], [0.004, 3.569, -5.675], [-2.519, 3.567, -5.682], [1.258, 8.021, -5.666], [2.512, 3.56, -5.67], [0.008, 7.13, -5.663], [-1.263, 8.009, -5.658], [5.022, 3.558, -5.668], [-1.252, 4.456, -5.646], [1.245, 0.887, -5.64], [-2.523, 7.119, -5.644], [2.52, 6.237, -4.417], [-0.004, 2.676, -4.415], [-1.262, 1.782, -4.41], [1.264, 5.347, -4.408], [2.516, 2.673, -4.408], [-1.261, 8.903, -4.405], [-3.781, 5.345, -4.403], [0.005, 6.234, -4.405], [-0.006, 9.794, -4.408], [1.253, 1.787, -4.395], [-2.519, 6.229, -4.395], [-1.255, 5.344, -4.394], [-2.518, 7.121, -3.147], [1.259, 8.011, -3.147], [2.518, 3.561, -3.147], [-3.777, 8.011, -3.147], [0.0, 3.561, -3.147], [3.777, 4.451, -3.147], [0.0, 7.121, -3.147], [-1.259, 4.451, -3.147], [0.0, 0.0, -3.147], [-1.259, 8.011, -3.147], [-2.518, 3.561, -3.147], [1.259, 4.451, -3.147], [-1.259, 8.902, -1.888], [-2.518, 6.231, -1.888], [3.777, 5.341, -1.888], [2.518, 2.67, -1.888], [1.259, 5.341, -1.888], [0.0, 2.67, -1.888], [-3.777, 5.341, -1.888], [0.0, 6.231, -1.888], [1.259, 1.78, -1.888], [0.0, 9.792, -1.888], [-1.259, 5.341, -1.888], [2.518, 6.231, -1.888], [0.0, 0.0, -0.629], [-1.259, 8.011, -0.629], [0.0, 3.561, -0.629], [3.777, 4.451, -0.629], [-2.518, 3.561, -0.629], [1.259, 4.451, -0.629], [-2.518, 7.121, -0.629], [1.259, 8.011, -0.629], [2.518, 3.561, -0.629], [1.259, 0.89, -0.629], [0.0, 7.121, -0.629], [-1.259, 4.451, -0.629], [1.259, 1.78, 0.629], [0.0, 9.792, 0.629], [1.259, 5.341, 0.629], [0.0, 2.67, 0.629], [-1.259, 5.341, 0.629], [2.518, 6.231, 0.629], [-1.259, 8.902, 0.629], [-2.518, 6.231, 0.629], [-1.259, 1.78, 0.629], [2.518, 2.67, 0.629], [-3.777, 5.341, 0.629], [0.0, 6.231, 0.629], [2.518, 3.561, 1.888], [1.259, 0.89, 1.888], [-2.518, 3.561, 1.888], [1.259, 4.451, 1.888], [0.0, 7.121, 1.888], [-1.259, 4.451, 1.888], [0.0, 0.0, 1.888], [-1.259, 8.011, 1.888], [0.0, 3.561, 1.888], [3.777, 4.451, 1.888], [-2.518, 7.121, 1.888], [1.259, 8.011, 1.888], [-1.259, 1.78, 3.147], [2.518, 2.67, 3.147], [-1.259, 5.341, 3.147], [2.518, 6.231, 3.147], [-3.777, 5.341, 3.147], [0.0, 6.231, 3.147], [1.259, 1.78, 3.147], [0.0, 9.792, 3.147], [1.259, 5.341, 3.147], [0.0, 2.67, 3.147], [-1.259, 8.902, 3.147], [-2.518, 6.231, 3.147], [-0.006, 3.561, 4.392], [-3.772, 8.018, 4.402], [2.52, 3.566, 4.399], [1.255, 4.451, 4.401], [0.005, 0.006, 4.398], [3.777, 4.455, 4.406], [-1.26, 4.455, 4.412], [-1.259, 8.013, 4.412], [-2.518, 7.123, 4.41], [1.258, 8.014, 4.415], [-0.002, 7.122, 4.407], [2.518, 7.129, 4.405], [-0.005, 2.678, 5.639], [1.268, 1.786, 5.645], [2.524, 2.678, 5.657], [-1.264, 1.786, 5.658], [1.26, 5.348, 5.657], [0.01, 9.8, 5.658], [-1.251, 8.907, 5.668], [-1.27, 5.347, 5.679], [-0.003, 6.236, 5.672], [2.512, 6.241, 5.664], [1.257, 8.9, 5.683], [-2.52, 6.234, 5.682], [-0.009, 3.568, 6.878], [1.275, 0.899, 6.895], [1.245, 4.443, 6.903], [0.014, 0.025, 6.916], [3.776, 4.427, 6.924], [2.519, 3.564, 6.923], [-0.005, 7.13, 6.934], [-1.25, 8.013, 6.936], [-1.275, 4.432, 6.956], [-2.506, 7.139, 6.961], [1.253, 8.014, 6.966], [2.495, 7.144, 6.96], [-0.016, 2.662, 8.075], [-1.289, 1.843, 8.076], [2.508, 6.147, 8.109], [1.272, 1.79, 8.109], [0.025, 9.824, 8.146], [-1.219, 8.954, 8.148], [-1.262, 5.371, 8.168], [1.237, 5.324, 8.168], [2.542, 2.687, 8.175], [-0.03, 6.209, 8.178], [-3.775, 5.396, 8.209], [-2.519, 6.183, 8.226], [1.28, 0.993, 9.419], [-0.164, 3.333, 9.441], [-0.282, 6.864, 9.567], [1.241, 4.538, 9.599], [2.649, 3.388, 9.666], [-1.001, 8.466, 9.662], [3.175, 5.613, 10.21], [1.319, 8.121, 10.233], [-0.207, 10.445, 10.29], [-2.41, 7.155, 10.645], [-0.712, 4.832, 10.725], [0.957, 2.51, 10.991], [-1.93, 9.304, 11.003], [-0.12, 6.848, 11.201], [1.453, 4.674, 11.248], [-2.403, 3.623, 11.697], [-4.052, 5.964, 11.759], [-0.686, 1.212, 11.829], [2.657, 5.379, 12.285], [-0.774, 10.083, 12.303], [0.943, 7.724, 12.297], [0.449, 2.038, 13.021], [-1.245, 4.424, 12.893], [-2.908, 6.799, 12.887], [0.916, 4.184, 13.284], [-0.754, 6.533, 13.247], [-2.414, 8.894, 13.25], [3.871, 4.455, 13.896], [2.194, 6.844, 13.85], [0.505, 9.205, 13.859], [-0.698, 3.033, 14.115], [-2.372, 5.404, 14.09], [-4.036, 7.749, 14.127], [2.177, 3.259, 14.819], [0.481, 5.646, 14.81], [-1.186, 8.016, 14.824], [0.432, 3.828, 15.331], [-1.251, 6.2, 15.321], [-2.904, 8.562, 15.321], [3.312, 4.053, 16.046], [1.621, 6.445, 16.014], [-0.052, 8.821, 16.043], [-1.252, 2.629, 16.266], [-2.908, 5.002, 16.27], [-4.588, 7.369, 16.304], [1.684, 2.924, 16.875], [-0.038, 5.28, 16.826], [-1.685, 7.685, 16.898], [2.147, 5.065, 17.153], [0.498, 7.406, 17.153], [-1.189, 9.778, 17.27]]}, "structure_relaxed_in_r2scan": {"lattice_angstrom": [[5.035, 3.561, 0.0], [-5.035, 7.121, 0.0], [3.474, -0.464, 30.228]], "species": ["B", "B", "B", "B", "B", "B", "B", "B", "Ru", "Ru", "Ru", "Ru", "Ru", "Ru", "B", "B", "B", "B", "B", "B", "B", "C", "C", "C", "C", "C", "C", "C", "C", "C", "C", "C", "C", "C", "C", "C", "C", "C", "C", "C", "C", "C", "C", "C", "C", "C", "C", "C", "C", "C", "C", "C", "C", "C", "C", "C", "C", "C", "C", "C", "C", "C", "C", "C", "C", "C", "C", "C", "C", "C", "C", "C", "C", "C", "C", "C", "C", "C", "C", "C", "C", "C", "C", "C", "C", "C", "C", "C", "C", "C", "C", "C", "C", "C", "C", "C", "C", "C", "C", "C", "C", "C", "C", "C", "C", "C", "C", "C", "C", "C", "C", "C", "C", "C", "C", "C", "C", "C", "C", "C", "C", "C", "C", "C", "C", "C", "C", "C", "C", "C", "C", "C", "C", "C", "C", "C", "C", "C", "C", "C", "C", "C", "C", "C", "C", "C", "C", "C", "C", "C", "C", "C", "C", "C", "C", "C", "C", "C", "C", "C", "C", "C", "C", "C", "C", "C", "C", "C", "C", "C", "C", "C", "C", "C", "C", "C", "C", "C", "C", "C", "C", "C", "C", "C", "C", "C", "C", "C", "C", "B", "B", "B", "B", "B", "B", "Ru", "Ru", "Ru", "Ru", "Ru", "Ru", "B", "B", "B", "B", "B", "B", "B", "B", "B", "B", "B", "B", "Ru", "Ru", "Ru", "Ru", "Ru", "Ru", "B", "B", "B", "B", "B", "B", "B", "B", "B", "B", "B", "B", "Ru", "Ru", "Ru", "Ru", "Ru", "Ru", "B", "B", "B"], "cartesian_positions_angstrom": [[1.547, 5.7, -12.38], [3.285, 3.34, -12.344], [-0.11, 8.088, -12.331], [-1.831, 8.655, -11.861], [-0.107, 6.308, -11.838], [1.52, 3.89, -11.81], [2.436, 6.723, -11.255], [4.452, 4.084, -11.004], [-1.809, 5.031, -11.041], [-3.518, 7.411, -11.06], [-0.1, 2.679, -10.723], [2.698, 2.981, -10.322], [1.14, 5.291, -10.265], [-0.721, 7.694, -10.288], [1.182, 8.801, -9.735], [-0.167, 9.922, -9.684], [3.507, 4.94, -9.664], [2.835, 6.556, -9.637], [-2.474, 6.431, -9.55], [1.228, 1.683, -9.454], [-0.825, 5.48, -9.315], [1.279, 8.025, -8.223], [-2.454, 3.645, -8.212], [1.262, 4.403, -8.199], [-0.033, 10.662, -8.196], [3.735, 4.416, -8.17], [2.496, 3.551, -8.158], [1.241, 0.861, -8.141], [-2.508, 7.108, -8.113], [-1.188, 4.516, -8.107], [0.023, 3.631, -8.083], [-0.013, 7.168, -8.12], [-1.243, 7.937, -8.089], [1.272, 5.364, -6.954], [2.536, 6.249, -6.967], [3.77, 5.34, -6.947], [0.001, 2.64, -6.949], [-3.777, 5.343, -6.934], [0.02, 6.219, -6.915], [-0.009, 9.785, -6.941], [2.504, 2.642, -6.943], [-1.262, 8.917, -6.942], [1.252, 1.758, -6.909], [-2.522, 6.214, -6.888], [-1.238, 5.358, -6.856], [3.772, 4.446, -5.677], [1.266, 4.452, -5.678], [0.005, 3.566, -5.664], [-2.512, 3.559, -5.675], [1.264, 8.01, -5.669], [2.514, 3.555, -5.678], [0.01, 7.13, -5.662], [-1.259, 8.004, -5.662], [5.032, 3.554, -5.671], [-1.253, 4.45, -5.642], [1.252, 0.883, -5.654], [-2.521, 7.117, -5.648], [2.521, 6.228, -4.412], [0.003, 2.666, -4.409], [-1.258, 1.776, -4.414], [1.26, 5.345, -4.409], [2.516, 2.67, -4.41], [-1.259, 8.904, -4.408], [-3.773, 5.343, -4.408], [0.001, 6.231, -4.404], [-0.001, 9.79, -4.407], [1.258, 1.776, -4.404], [-2.514, 6.231, -4.396], [-1.255, 5.339, -4.393], [-2.518, 7.121, -3.147], [1.259, 8.011, -3.147], [2.518, 3.561, -3.147], [-3.777, 8.011, -3.147], [0.0, 3.561, -3.147], [3.777, 4.451, -3.147], [0.0, 7.121, -3.147], [-1.259, 4.451, -3.147], [0.0, 0.0, -3.147], [-1.259, 8.011, -3.147], [-2.518, 3.561, -3.147], [1.259, 4.451, -3.147], [-1.259, 8.902, -1.888], [-2.518, 6.231, -1.888], [3.777, 5.341, -1.888], [2.518, 2.67, -1.888], [1.259, 5.341, -1.888], [0.0, 2.67, -1.888], [-3.777, 5.341, -1.888], [0.0, 6.231, -1.888], [1.259, 1.78, -1.888], [0.0, 9.792, -1.888], [-1.259, 5.341, -1.888], [2.518, 6.231, -1.888], [0.0, 0.0, -0.629], [-1.259, 8.011, -0.629], [0.0, 3.561, -0.629], [3.777, 4.451, -0.629], [-2.518, 3.561, -0.629], [1.259, 4.451, -0.629], [-2.518, 7.121, -0.629], [1.259, 8.011, -0.629], [2.518, 3.561, -0.629], [1.259, 0.89, -0.629], [0.0, 7.121, -0.629], [-1.259, 4.451, -0.629], [1.259, 1.78, 0.629], [0.0, 9.792, 0.629], [1.259, 5.341, 0.629], [0.0, 2.67, 0.629], [-1.259, 5.341, 0.629], [2.518, 6.231, 0.629], [-1.259, 8.902, 0.629], [-2.518, 6.231, 0.629], [-1.259, 1.78, 0.629], [2.518, 2.67, 0.629], [-3.777, 5.341, 0.629], [0.0, 6.231, 0.629], [2.518, 3.561, 1.888], [1.259, 0.89, 1.888], [-2.518, 3.561, 1.888], [1.259, 4.451, 1.888], [0.0, 7.121, 1.888], [-1.259, 4.451, 1.888], [0.0, 0.0, 1.888], [-1.259, 8.011, 1.888], [0.0, 3.561, 1.888], [3.777, 4.451, 1.888], [-2.518, 7.121, 1.888], [1.259, 8.011, 1.888], [-1.259, 1.78, 3.147], [2.518, 2.67, 3.147], [-1.259, 5.341, 3.147], [2.518, 6.231, 3.147], [-3.777, 5.341, 3.147], [0.0, 6.231, 3.147], [1.259, 1.78, 3.147], [0.0, 9.792, 3.147], [1.259, 5.341, 3.147], [0.0, 2.67, 3.147], [-1.259, 8.902, 3.147], [-2.518, 6.231, 3.147], [-0.0, 3.558, 4.397], [-3.775, 8.01, 4.401], [2.521, 3.558, 4.405], [1.26, 4.448, 4.399], [0.001, -0.001, 4.408], [3.776, 4.449, 4.405], [-1.258, 4.449, 4.408], [-1.256, 8.012, 4.409], [-2.516, 7.124, 4.412], [1.26, 8.012, 4.413], [0.001, 7.122, 4.408], [2.518, 7.125, 4.409], [0.001, 2.666, 5.64], [1.268, 1.775, 5.649], [2.52, 2.668, 5.663], [-1.262, 1.782, 5.663], [1.259, 5.34, 5.655], [0.004, 9.792, 5.671], [-1.257, 8.901, 5.667], [-1.264, 5.35, 5.67], [0.0, 6.233, 5.669], [2.513, 6.229, 5.666], [1.259, 8.905, 5.68], [-2.516, 6.229, 5.686], [0.0, 3.565, 6.875], [1.27, 0.897, 6.907], [1.251, 4.437, 6.898], [0.014, 0.021, 6.932], [3.776, 4.425, 6.934], [2.524, 3.561, 6.922], [-0.001, 7.13, 6.928], [-1.249, 8.015, 6.94], [-1.273, 4.425, 6.944], [-2.506, 7.144, 6.962], [1.256, 8.009, 6.958], [2.497, 7.143, 6.953], [-0.014, 2.665, 8.067], [-1.291, 1.85, 8.08], [2.504, 6.157, 8.1], [1.268, 1.799, 8.122], [0.028, 9.806, 8.148], [-1.214, 8.938, 8.16], [-1.263, 5.374, 8.122], [1.242, 5.322, 8.141], [2.54, 2.683, 8.175], [-0.029, 6.188, 8.155], [-3.774, 5.384, 8.199], [-2.52, 6.167, 8.206], [1.248, 0.986, 9.426], [-0.154, 3.288, 9.463], [-0.272, 6.801, 9.572], [1.234, 4.569, 9.575], [2.675, 3.406, 9.661], [-0.984, 8.422, 9.659], [3.22, 5.573, 10.23], [1.321, 8.105, 10.23], [-0.207, 10.382, 10.305], [-2.433, 7.118, 10.674], [-0.728, 4.796, 10.749], [0.963, 2.433, 11.035], [-1.952, 9.277, 10.985], [-0.124, 6.828, 11.2], [1.467, 4.574, 11.218], [-2.426, 3.575, 11.706], [-4.047, 5.924, 11.783], [-0.687, 1.158, 11.846], [2.651, 5.334, 12.3], [-0.776, 10.039, 12.328], [0.947, 7.69, 12.312], [0.446, 1.99, 13.05], [-1.24, 4.376, 12.938], [-2.91, 6.748, 12.927], [0.929, 4.151, 13.306], [-0.736, 6.484, 13.262], [-2.419, 8.858, 13.269], [3.872, 4.403, 13.924], [2.182, 6.795, 13.87], [0.5, 9.148, 13.882], [-0.698, 2.988, 14.125], [-2.373, 5.354, 14.109], [-4.043, 7.698, 14.135], [2.179, 3.214, 14.84], [0.486, 5.608, 14.834], [-1.185, 7.968, 14.849], [0.418, 3.78, 15.344], [-1.252, 6.143, 15.343], [-2.91, 8.518, 15.339], [3.306, 4.011, 16.071], [1.632, 6.404, 16.039], [-0.054, 8.779, 16.066], [-1.252, 2.581, 16.275], [-2.909, 4.959, 16.276], [-4.594, 7.346, 16.311], [1.654, 2.89, 16.909], [-0.023, 5.224, 16.854], [-1.691, 7.616, 16.917], [2.153, 5.025, 17.165], [0.496, 7.362, 17.159], [-1.189, 9.735, 17.277]]}}, {"contact_face": "(010)", "contact_strains_percent": [1.8, 1.4], "area_angstrom2": 35.9, "formula": "C104B30Ru15", "electron_barrier_eV": 4.48, "hole_barrier_eV": 0.82, "interface_energy_J_per_m2": 4.31, "k_mesh": [6, 4, 1], "largest_force_eV_per_angstrom": 0.271, "relaxation_settled": true, "thickest_mixed_layer_angstrom": 0.0, "contact_atoms": 45, "contact_atoms_over_3.6_angstrom_from_the_semiconductors": 24, "structure_from_the_learned_potential": {"lattice_angstrom": [[5.035, 0.0, 0.0], [0.0, 7.121, 0.0], [-0.678, -2.581, 28.264]], "species": ["Ru", "Ru", "Ru", "B", "B", "B", "B", "B", "B", "Ru", "Ru", "Ru", "B", "B", "B", "C", "C", "C", "C", "C", "C", "C", "C", "C", "C", "C", "C", "C", "C", "C", "C", "C", "C", "C", "C", "C", "C", "C", "C", "C", "C", "C", "C", "C", "C", "C", "C", "C", "C", "C", "C", "C", "C", "C", "C", "C", "C", "C", "C", "C", "C", "C", "C", "C", "C", "C", "C", "C", "C", "C", "C", "C", "C", "C", "C", "C", "C", "C", "C", "C", "C", "C", "C", "C", "C", "C", "C", "C", "C", "C", "C", "C", "C", "C", "C", "C", "C", "C", "C", "C", "C", "C", "C", "C", "C", "C", "C", "C", "C", "C", "C", "C", "C", "C", "C", "C", "C", "C", "C", "B", "B", "B", "Ru", "Ru", "Ru", "B", "B", "B", "B", "B", "B", "Ru", "Ru", "Ru", "B", "B", "B", "B", "B", "B", "Ru", "Ru", "Ru", "B", "B", "B", "B", "B", "B"], "cartesian_positions_angstrom": [[4.994, 4.588, -11.25], [1.63, 2.23, -11.199], [3.311, 6.982, -11.177], [3.327, 3.447, -10.29], [1.69, 5.826, -10.236], [0.0, 1.091, -10.225], [0.107, 2.891, -9.829], [3.421, 5.28, -9.811], [1.765, 0.544, -9.696], [0.093, 6.473, -9.045], [3.438, 1.738, -9.003], [1.736, 4.164, -8.957], [3.783, 4.675, -8.244], [4.868, 3.386, -8.221], [1.826, 0.458, -7.939], [3.728, 5.464, -6.922], [1.262, 5.373, -6.916], [1.321, 1.691, -6.895], [0.028, 2.592, -6.903], [2.434, 6.34, -6.909], [0.004, 6.198, -6.892], [2.529, 2.594, -6.898], [3.783, 1.806, -6.873], [2.509, 3.576, -5.724], [1.255, 4.435, -5.708], [3.757, 4.468, -5.682], [0.004, 3.557, -5.673], [0.006, 0.009, -5.671], [3.774, 0.866, -5.673], [2.5, 7.124, -5.612], [1.259, 0.889, -5.602], [2.515, 2.669, -4.426], [-0.004, 6.215, -4.418], [3.771, 5.332, -4.409], [1.261, 5.335, -4.42], [3.78, 1.778, -4.41], [5.033, 2.685, -4.405], [1.247, 1.792, -4.403], [2.519, 6.225, -4.392], [0.0, 0.0, -3.147], [3.777, 4.451, -3.147], [0.0, 3.561, -3.147], [3.777, 0.89, -3.147], [2.518, 0.0, -3.147], [1.259, 4.451, -3.147], [2.518, 3.561, -3.147], [1.259, 0.89, -3.147], [1.259, 1.78, -1.888], [0.0, 6.231, -1.888], [1.259, 5.341, -1.888], [0.0, 2.67, -1.888], [3.777, 1.78, -1.888], [2.518, 6.231, -1.888], [3.777, 5.341, -1.888], [2.518, 2.67, -1.888], [2.518, 3.561, -0.629], [1.259, 0.89, -0.629], [2.518, 0.0, -0.629], [1.259, 4.451, -0.629], [0.0, 3.561, -0.629], [3.777, 0.89, -0.629], [0.0, 0.0, -0.629], [3.777, 4.451, -0.629], [3.777, 5.341, 0.629], [2.518, 2.67, 0.629], [3.777, 1.78, 0.629], [2.518, 6.231, 0.629], [1.259, 5.341, 0.629], [0.0, 2.67, 0.629], [1.259, 1.78, 0.629], [0.0, 6.231, 0.629], [0.0, 0.0, 1.888], [3.777, 4.451, 1.888], [0.0, 3.561, 1.888], [3.777, 0.89, 1.888], [2.518, 0.0, 1.888], [1.259, 4.451, 1.888], [2.518, 3.561, 1.888], [1.259, 0.89, 1.888], [1.259, 1.78, 3.147], [0.0, 6.231, 3.147], [1.259, 5.341, 3.147], [0.0, 2.67, 3.147], [3.777, 1.78, 3.147], [2.518, 6.231, 3.147], [3.777, 5.341, 3.147], [2.518, 2.67, 3.147], [5.031, -0.004, 4.398], [3.772, 0.897, 4.397], [1.257, 4.447, 4.404], [2.515, 3.562, 4.405], [2.515, -0.006, 4.412], [1.256, 0.895, 4.409], [3.776, 4.448, 4.411], [-0.001, 3.561, 4.409], [-0.002, 6.228, 5.65], [3.778, 1.785, 5.651], [2.515, 2.677, 5.66], [1.26, 5.334, 5.66], [2.521, 6.229, 5.673], [5.036, 2.681, 5.673], [1.255, 1.787, 5.673], [3.775, 5.334, 5.676], [3.792, 0.883, 6.863], [5.026, 0.001, 6.867], [2.521, 0.026, 6.932], [1.246, 0.874, 6.929], [1.243, 4.459, 6.943], [2.527, 3.54, 6.939], [3.77, 4.424, 6.972], [5.029, 3.579, 6.973], [2.52, 6.214, 8.139], [3.77, 5.414, 8.141], [4.962, 6.338, 8.166], [-0.003, 2.616, 8.166], [3.854, 1.668, 8.167], [1.256, 1.803, 8.163], [1.226, 5.446, 8.187], [2.557, 2.553, 8.169], [4.398, 0.423, 9.211], [1.373, 4.609, 9.48], [2.464, 3.319, 9.508], [4.473, 3.895, 10.245], [2.786, 6.243, 10.279], [1.089, 1.522, 10.305], [4.438, 0.344, 10.966], [2.781, 2.686, 11.075], [1.066, 5.073, 11.096], [2.682, 0.871, 11.487], [4.376, 5.615, 11.501], [0.989, 3.217, 11.577], [0.963, 6.758, 12.451], [4.307, 2.018, 12.463], [2.646, 4.386, 12.514], [2.691, 0.865, 13.361], [4.377, 5.622, 13.366], [1.009, 3.24, 13.397], [4.436, 0.322, 13.843], [1.077, 5.074, 13.872], [2.76, 2.69, 13.866], [2.814, 6.3, 14.759], [4.493, 3.933, 14.774], [1.136, 1.549, 14.763], [4.435, 0.318, 15.658], [1.078, 5.071, 15.684], [2.753, 2.699, 15.67], [2.687, 0.865, 16.142], [4.366, 5.618, 16.166], [1.018, 3.252, 16.167]]}, "structure_relaxed_in_r2scan": {"lattice_angstrom": [[5.035, 0.0, 0.0], [0.0, 7.121, 0.0], [-0.803, -2.415, 28.285]], "species": ["Ru", "Ru", "Ru", "B", "B", "B", "B", "B", "B", "Ru", "Ru", "Ru", "B", "B", "B", "C", "C", "C", "C", "C", "C", "C", "C", "C", "C", "C", "C", "C", "C", "C", "C", "C", "C", "C", "C", "C", "C", "C", "C", "C", "C", "C", "C", "C", "C", "C", "C", "C", "C", "C", "C", "C", "C", "C", "C", "C", "C", "C", "C", "C", "C", "C", "C", "C", "C", "C", "C", "C", "C", "C", "C", "C", "C", "C", "C", "C", "C", "C", "C", "C", "C", "C", "C", "C", "C", "C", "C", "C", "C", "C", "C", "C", "C", "C", "C", "C", "C", "C", "C", "C", "C", "C", "C", "C", "C", "C", "C", "C", "C", "C", "C", "C", "C", "C", "C", "C", "C", "C", "C", "B", "B", "B", "Ru", "Ru", "Ru", "B", "B", "B", "B", "B", "B", "Ru", "Ru", "Ru", "B", "B", "B", "B", "B", "B", "Ru", "Ru", "Ru", "B", "B", "B", "B", "B", "B"], "cartesian_positions_angstrom": [[5.147, 4.514, -11.279], [1.758, 2.151, -11.21], [3.435, 6.897, -11.176], [3.482, 3.377, -10.31], [1.822, 5.747, -10.255], [0.137, 0.996, -10.249], [0.213, 2.812, -9.864], [3.537, 5.196, -9.847], [1.889, 0.462, -9.689], [0.197, 6.382, -9.079], [3.564, 1.648, -9.059], [1.84, 4.036, -9.042], [3.85, 4.682, -8.272], [4.978, 3.355, -8.261], [1.898, 0.441, -7.947], [3.744, 5.434, -6.922], [1.259, 5.392, -6.889], [1.338, 1.675, -6.909], [0.041, 2.566, -6.923], [2.444, 6.322, -6.912], [0.008, 6.192, -6.902], [2.532, 2.599, -6.882], [3.786, 1.81, -6.89], [2.522, 3.572, -5.709], [1.266, 4.426, -5.702], [3.77, 4.454, -5.69], [0.018, 3.545, -5.684], [0.009, 0.016, -5.685], [3.772, 0.862, -5.681], [2.513, 7.113, -5.612], [1.274, 0.88, -5.611], [2.521, 2.672, -4.408], [0.001, 6.222, -4.414], [3.781, 5.327, -4.414], [1.259, 5.339, -4.412], [3.78, 1.787, -4.417], [5.041, 2.673, -4.404], [1.263, 1.783, -4.397], [2.524, 6.22, -4.392], [0.0, 0.0, -3.147], [3.777, 4.451, -3.147], [0.0, 3.561, -3.147], [3.777, 0.89, -3.147], [2.518, 0.0, -3.147], [1.259, 4.451, -3.147], [2.518, 3.561, -3.147], [1.259, 0.89, -3.147], [1.259, 1.78, -1.888], [0.0, 6.231, -1.888], [1.259, 5.341, -1.888], [0.0, 2.67, -1.888], [3.777, 1.78, -1.888], [2.518, 6.231, -1.888], [3.777, 5.341, -1.888], [2.518, 2.67, -1.888], [2.518, 3.561, -0.629], [1.259, 0.89, -0.629], [2.518, 0.0, -0.629], [1.259, 4.451, -0.629], [0.0, 3.561, -0.629], [3.777, 0.89, -0.629], [0.0, 0.0, -0.629], [3.777, 4.451, -0.629], [3.777, 5.341, 0.629], [2.518, 2.67, 0.629], [3.777, 1.78, 0.629], [2.518, 6.231, 0.629], [1.259, 5.341, 0.629], [0.0, 2.67, 0.629], [1.259, 1.78, 0.629], [0.0, 6.231, 0.629], [0.0, 0.0, 1.888], [3.777, 4.451, 1.888], [0.0, 3.561, 1.888], [3.777, 0.89, 1.888], [2.518, 0.0, 1.888], [1.259, 4.451, 1.888], [2.518, 3.561, 1.888], [1.259, 0.89, 1.888], [1.259, 1.78, 3.147], [0.0, 6.231, 3.147], [1.259, 5.341, 3.147], [0.0, 2.67, 3.147], [3.777, 1.78, 3.147], [2.518, 6.231, 3.147], [3.777, 5.341, 3.147], [2.518, 2.67, 3.147], [5.034, -0.004, 4.399], [3.775, 0.89, 4.396], [1.26, 4.443, 4.402], [2.518, 3.559, 4.408], [2.515, -0.002, 4.413], [1.257, 0.889, 4.41], [3.775, 4.449, 4.413], [-0.001, 3.56, 4.413], [0.004, 6.218, 5.65], [3.779, 1.782, 5.652], [2.519, 2.672, 5.67], [1.261, 5.326, 5.663], [2.515, 6.221, 5.678], [5.038, 2.673, 5.677], [1.259, 1.784, 5.676], [3.774, 5.339, 5.674], [3.787, 0.89, 6.876], [5.026, 0.0, 6.863], [2.521, 0.026, 6.94], [1.249, 0.872, 6.946], [1.247, 4.46, 6.947], [2.528, 3.547, 6.946], [3.772, 4.433, 6.972], [5.031, 3.582, 6.97], [2.52, 6.204, 8.156], [3.77, 5.416, 8.139], [4.966, 6.331, 8.164], [0.004, 2.617, 8.153], [3.855, 1.682, 8.176], [1.255, 1.823, 8.156], [1.223, 5.439, 8.18], [2.554, 2.567, 8.191], [4.431, 0.436, 9.203], [1.348, 4.673, 9.527], [2.475, 3.363, 9.525], [4.412, 3.993, 10.313], [2.739, 6.344, 10.337], [1.083, 1.607, 10.326], [4.445, 0.426, 10.947], [2.762, 2.78, 11.119], [1.053, 5.158, 11.12], [2.693, 0.955, 11.504], [4.372, 5.716, 11.519], [1.001, 3.331, 11.581], [0.96, 6.856, 12.458], [4.306, 2.114, 12.456], [2.665, 4.477, 12.545], [2.706, 0.961, 13.361], [4.384, 5.725, 13.369], [1.012, 3.335, 13.404], [4.444, 0.42, 13.854], [1.083, 5.173, 13.887], [2.772, 2.781, 13.886], [2.83, 6.399, 14.766], [4.505, 4.032, 14.782], [1.154, 1.643, 14.774], [4.448, 0.406, 15.651], [1.088, 5.166, 15.687], [2.762, 2.798, 15.678], [2.695, 0.959, 16.149], [4.374, 5.705, 16.181], [1.032, 3.354, 16.182]]}}], "run_times": ["structure search with the learned potential PET-MAD, 2 runs (149 to 240 atoms): 968 to 1,571 s each on 16 vCPUs (AMD EPYC, Intel Xeon).", "r²SCAN relaxation in our DFT code, 2 runs (149 to 240 atoms): 254 to 277 s each on 16 vCPUs (AMD EPYC, Intel Xeon).", "r²SCAN single point in our DFT code (240 atoms): 437 s on 16 vCPUs (AMD EPYC).", "r²SCAN single point in our DFT code (149 atoms): 79 s on 16 vCPUs (AMD EPYC)."]}